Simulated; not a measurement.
{"formula": "RbNi2S3", "space_group": "R-3m", "property": "effective masses", "method": {"name": "r²SCAN without spin–orbit coupling or phonons, as the bare bands' conductivity masses, averaged over each edge's carriers at 300 K", "program": "The DFT code and BoltzTraP2 26.3.1"}, "notes": ["A carrier's mass is the harmonic mean over directions.", "The distance to the next band is the least at one k-point, among the states within 0.1 eV of the edge.", "Spin–orbit coupling splits a degenerate valence top, and can make the holes' density-of-states mass lighter.", "Coordinates of k are in the reciprocal axes of the conventional cell."], "caution": "Some of these results are doubtful; see the notes after them.", "structure": {"cell": {"a": 6.617, "c": 20.251}, "sites": [["Rb", "6c", 0, 0, 0.1943], ["Ni", "3a", 0, 0, 0], ["Ni", "9e", 0.5, 0, 0], ["S", "18h", 0.1621, 0.8379, 0.6111]], "relaxed_in": "r²SCAN", "starting_structure": "a calculated one, made by putting other elements into a structure from the Materials Project or the Crystallography Open Database and relaxing it with the learned potential PET-OMat"}, "values": {"electron_mass_mₑ": 0.55, "electron_masses_by_direction_mₑ": {"in the ab plane": 0.42, "along c": 1.4}, "electron_density_of_states_mass_mₑ": 1.3, "effective_density_of_conduction_states_at_300_K_per_cm3": 3.6e+19, "conduction_bottom_at": "zone-boundary point k = (0, 0.5, 1)", "distance_to_the_next_conduction_band_eV": 0.53, "hole_mass_mₑ": 9.8, "hole_masses_by_direction_mₑ": {"in the ab plane": 7.7, "along c": 21}, "hole_density_of_states_mass_mₑ": 22, "effective_density_of_valence_states_at_300_K_per_cm3": 2.6e+21, "valence_top_at": "Γ", "distance_to_the_next_valence_band_eV": 0.0}, "ground_state": {"method": "r²SCAN", "program": "dft", "energy_above_hull_meV_per_atom": 13, "magnetic_order": "none"}, "notes_on_the_results": {"notes": ["The valence band comes within 0.02 eV of its top at the zone-boundary point k = (0, 0.5, 1) too.", "Two bands meet at the valence top, to within 5 meV.", "HSE06 puts the valence top near k = (0.25, 0.25, 0), so the holes' masses may differ from these.", "The gap of these bands, 0.74 eV, is well under HSE06's with spin–orbit coupling, 1.39, but HSE06 can overstate the gaps of such compounds, so either may be the nearer.", "The remaining notes are on the crystal's structure and ground state.", "At its size, the gap in r²SCAN is typically 20 to 40% too narrow, by our tests, and can be under half the real one."], "on_the_method": {"known_error": "We have no test on bands as narrow as its holes', whose masses depend strongly on the functional, and whose real carriers often hop as small polarons."}}, "run_times": {"this_property": ["r²SCAN single point with band energies (12 atoms, 108 k-points, bands at 28 k-points): 17 s on 4 vCPUs (Intel Xeon).", "r²SCAN single point with band energies, 5 runs (12 atoms, 108 k-points): from 11 s (bands at 195 k-points) to 24 s (bands at 320 k-points) on 16 vCPUs (Intel Xeon), summing to 81 s.", "BoltzTraP2, band interpolation and Boltzmann transport (12 atoms, 7 bands, 617 irreducible k-points): 10 s on 4 vCPUs (AMD EPYC).", "Together these used 23 vCPU-minutes."]}}